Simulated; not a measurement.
{"formula": "C8H8N2O2S4Zn", "space_group": "P-1", "property": "effective masses", "method": {"name": "r²SCAN+rVV10 without spin–orbit coupling or phonons, as the bare bands' conductivity masses, averaged over each edge's carriers at 300 K", "program": "The DFT code and BoltzTraP2 26.3.1"}, "notes": ["A carrier's mass is the harmonic mean over directions.", "The distance to the next band is the least at one k-point, among the states within 0.1 eV of the edge.", "Coordinates of k are in the reciprocal axes of the conventional cell.", "The remaining notes are on the crystal's structure and ground state.", "In a crystal of molecules, the gap in r²SCAN+rVV10 was typically 35 to 45% narrower than by G₀W₀ in our tests."], "caution": "Some of these results are doubtful; see the notes after them.", "structure": {"cell": {"a": 7.475, "b": 7.546, "c": 11.647, "alpha": 103.56, "beta": 96.14, "gamma": 107.02}, "sites": [["N", "2i", 0.1174, 0.2689, 0.0161], ["N", "2i", 0.238, 0.465, 0.4829], ["H", "2i", 0.0096, 0.9785, 0.7386], ["H", "2i", 0.0565, 0.1551, 0.5706], ["H", "2i", 0.2435, 0.1101, 0.5005], ["H", "2i", 0.2751, 0.1776, 0.6598], ["H", "2i", 0.383, 0.0902, 0.8341], ["H", "2i", 0.4282, 0.149, 0.9937], ["H", "2i", 0.4626, 0.5548, 0.7619], ["H", "2i", 0.4581, 0.335, 0.9233], ["Zn", "2i", 0.1185, 0.4637, 0.2492], ["C", "2i", 0.0147, 0.0705, 0.826], ["C", "2i", 0.0689, 0.7506, 0.9932], ["C", "2i", 0.1685, 0.1709, 0.9149], ["C", "2i", 0.2112, 0.1999, 0.5782], ["C", "2i", 0.2863, 0.4058, 0.5829], ["C", "2i", 0.3128, 0.6554, 0.4949], ["C", "2i", 0.3706, 0.187, 0.9161], ["C", "2i", 0.4011, 0.5571, 0.6743], ["O", "2i", 0.129, 0.339, 0.382], ["O", "2i", 0.2455, 0.3736, 0.1153], ["S", "2i", 0.1661, 0.648, 0.8808], ["S", "2i", 0.1905, 0.8988, 0.132], ["S", "2i", 0.2827, 0.7577, 0.3816], ["S", "2i", 0.4467, 0.7708, 0.6364]], "relaxed_in": "r²SCAN+rVV10", "starting_structure": "a measured one from the Crystallography Open Database"}, "values": {"electron_mass_mₑ": 7.0, "electron_masses_by_direction_mₑ": {"at 20° from the normal to the ac plane": 3.7, "at 25° from [101]": 12, "at 11° from [1−1−1]": 14}, "electron_density_of_states_mass_mₑ": 8.2, "effective_density_of_conduction_states_at_300_K_per_cm3": 5.9e+20, "conduction_bottom_at": "Γ", "distance_to_the_next_conduction_band_eV": 0.0, "hole_mass_mₑ": 12, "hole_masses_by_direction_mₑ": {"at 11° from [101]": 8.4, "at 30° from [011]": 9.7, "at 24° from [110]": 30}, "hole_density_of_states_mass_mₑ": 13, "effective_density_of_valence_states_at_300_K_per_cm3": 1.2e+21, "valence_top_at": "near k = (−0.57, 0.33, 0.42)", "distance_to_the_next_valence_band_eV": 0.0}, "ground_state": {"method": "r²SCAN+rVV10", "program": "dft", "energy_above_hull_meV_per_atom": 345, "magnetic_order": "none"}, "notes_on_the_results": {"notes": ["HSE06 puts the valence top at zone-boundary point k = (0, 0.5, 0), so the holes' masses may differ from these."], "on_the_method": {"known_error": "We have no test on crystals of molecules or on bands as narrow as its electrons' and holes', whose masses depend strongly on the functional, and whose real carriers often hop as small polarons."}}, "run_times": {"this_property": ["r²SCAN+rVV10 single point with band energies, 6 runs (50 atoms, 18 k-points): from 10 s (bands at 2 k-points) to 99 s (bands at 320 k-points) on 16 vCPUs, summing to 3.6 min.", "BoltzTraP2, band interpolation and Boltzmann transport (50 atoms, 8 bands, 444 irreducible k-points): 5 s on 4 vCPUs (Intel Xeon).", "Together these used 58 vCPU-minutes."]}}